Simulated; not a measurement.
{"formula": "GeSe", "space_group": "Pnma", "property": "a dopant's or impurity's charge states, levels and formation energy", "of": {"defect": "Ce on Ge's site"}, "series": ["Guests on Ge's site in GeSe (Pnma)", "Ce on Ge's site in different crystals"], "results": {"r²SCAN+rVV10": {"method": {"name": "r²SCAN+rVV10 supercell at one k-point, searched from several starting structures in PBEsol, corrected for its size, and set against HSE06's band edges, with the energies of the states that are stable or nearly so from a larger supercell of 96 atoms at four k-points", "program": "VASP 6.6.1 for the supercells and the alignment of the band edges, and our DFT code for the host's permittivities, gap in HSE06 and competing phases, with our own scripts for the search, the relaxations and the size correction", "known_error": "Levels of a 4f shell weren't checked against measurement. In r²SCAN, Eu's lay 1.1 and 2.9 eV nearer the valence band, in two crystals, than an empirical model of spectra puts them. Formation energies were checked only for 8 interstitial 3d metals in Si, and were 0.43 eV (16%) from measured ones on average, and mostly too low.", "formation_energies": "They are VASP's, all lowered by 0.03 eV, which is our DFT code's difference from it on single points at a charge of +1, each with its own elements. That is because VASP's PAW files here are lighter."}, "values": {"host_band_gap_in_HSE06_eV": 1.36, "stable_charges": [1, 0], "further_charges_may_be_stable": true, "transition_levels": [{"charges": "+1/0", "above_valence_band_eV": null, "below_conduction_band_eV": null}], "formation_energy_with_fermi_level_at_valence_band_top_eV": {"+2": -4.5, "+1": -4.7, "0": null}, "formation_energy_with_fermi_level_in_mid_gap_eV": -4.02, "growth_for_these_energies": {"chemical_potentials_from_elements_at_0_K_eV": {"Ce": 0.0, "Ge": 0.0}}, "unpaired_electrons": {"+1": 1}}, "bader_charges": {"method": "Bader's partition of r²SCAN+rVV10's density in our DFT code, on VASP's structures and spins, in units of e. They are usually much smaller than formal charges.", "by_the_cell's_charge": {"+1": {"guest": 1.75, "atom_that_it_replaces": 0.69, "nearest_neighbours": [{"element": "Ge", "count": 2, "mean_charge": 0.59, "in_the_perfect_crystal": 0.69}, {"element": "Se", "count": 7, "mean_charge": -0.77, "in_the_perfect_crystal": -0.69}]}}}, "second_code": {"method": "Our DFT code repeated the stable states in r²SCAN+rVV10 as single points on VASP's structures and spins, with its own PAW files and its own energies of the elements. It then searched each for a lower electronic state, with the spin free and the atoms held. The structures, the band edges, any change in a larger supercell and any hydrogen-like estimate are taken from the first calculation, so those aren't checked.", "formation_energy_from_the_elements_in_mid_gap": {"VASP_eV": -3.99, "dft_eV": -4.02, "difference_as_percent": -0.8}, "search_by_charge": {"+1": "It found no state more than 0.05 eV lower."}}}, "HSE06": {"method": {"name": "HSE06 supercell at one k-point, with the atoms relaxed from where r²SCAN+rVV10 left them after a search in PBEsol, and corrected for its size, with r²SCAN+rVV10's changes of energy in a larger supercell of 96 atoms at four k-points", "program": "Our DFT code, after the semilocal runs in VASP 6.6.1, with our own scripts for the search, the relaxations and the size correction", "known_error": "Levels of a 4f shell weren't checked against measurement. In r²SCAN, Eu's lay 1.1 and 2.9 eV nearer the valence band, in two crystals, than an empirical model of spectra puts them."}, "values": {"host_band_gap_eV": 1.37, "stable_charges": [1, 0], "further_charges_may_be_stable": true, "transition_levels": [{"charges": "+1/0", "above_valence_band_eV": null, "below_conduction_band_eV": null}]}}, "DD-RSH-CAM": {"method": {"name": "DD-RSH-CAM supercell at one k-point, with the atoms relaxed from where r²SCAN+rVV10 left them after a search in PBEsol, and corrected for its size, with r²SCAN+rVV10's changes of energy in a larger supercell of 96 atoms at four k-points", "program": "Our DFT code, after the semilocal runs in VASP 6.6.1, with our own scripts for the search, the relaxations and the size correction", "known_error": "Levels of a 4f shell weren't checked against measurement. In r²SCAN, Eu's lay 1.1 and 2.9 eV nearer the valence band, in two crystals, than an empirical model of spectra puts them."}, "values": {"host_band_gap_eV": 1.31, "stable_charges": [1, 0], "further_charges_may_be_stable": true, "transition_levels": [{"charges": "+1/0", "above_valence_band_eV": null, "below_conduction_band_eV": null}]}}}, "formation_energy_from_the_elements_in_mid_gap": {"about": "The guest comes from its element at 0 K, and any atom that it replaces returns to its own, so no compound limits their chemical potentials. The Fermi level is in the middle of HSE06's gap, and each method has its own lowest charge there. The elements have r²SCAN's structures and magnetic orders in each method, but for weak moments and moves worth under 0.05 eV, and any change that r²SCAN found in a larger supercell is added in each. Unless it's noted otherwise, the r²SCAN and rev-vdW-DF2 values are VASP's, shifted by our DFT code's difference from it on single points in r²SCAN. The HSE06 value comes from the same code and supercells as its levels, with no dispersion forces. The rev-vdW-DF2 value comes from single points in VASP on r²SCAN's structures and spins, at each charge within 0.5 eV of the lowest in r²SCAN. HSE06's and rev-vdW-DF2's formation energies haven't been checked against measurements.", "r²SCAN+rVV10": {"program": "VASP, shifted towards our DFT code", "charge": 1, "energy_eV": -4.02}, "HSE06": {"no_value": "It isn't settled in this method."}, "rev-vdW-DF2": {"program": "VASP, shifted towards our DFT code", "charge": 1, "energy_eV": -3.09}, "agreement": {"on_the_sign": "they agree", "spread_eV": 0.93, "spread_as_percent_of_the_mean_size": 26}}, "explaining_quantities": {"about": "These are for the first supercell, and the charges that came out stable, except those whose energy is only an estimate. Each functional relaxes from the last one's structure, and stops once it's predicted to gain under 8 meV more (16 in r²SCAN, after its first step), so distances may be a few hundredths of an Å off its own minimum, or still the last one's. One k-point can split bonds that should be equal, by as much as 6% for a soft centre in a narrow gap, and so a splitting of that size doesn't show a real distortion. A guest's move off its site may be false too. Orbitals are Kohn–Sham ones at the supercell's one k-point, which misses the band edges, and count from that functional's own valence-band top with no correction for the cell's charge, so they aren't transition levels. The nearest atoms needn't all be bonded.", "host_band_edges_on_r²SCAN+rVV10's_structure_with_the_mean_potentials_aligned": {"r²SCAN+rVV10": {"valence_band_top_eV": 0.0, "conduction_band_bottom_eV": 1.02}, "HSE06": {"valence_band_top_eV": -0.15, "conduction_band_bottom_eV": 1.21}}, "host_static_permittivity_in_r²SCAN_principal_values": [16.9, 17.6, 22.3], "r²SCAN+rVV10": {"moments_and_shares": "within VASP's atomic spheres", "nearest_atoms_of_the_replaced_atom_Å": {"Se": [2.54, 2.55, 2.56]}}, "HSE06": {"moments_and_shares": "Hirshfeld's and Voronoi's, in our DFT code", "nearest_atoms_of_the_replaced_atom_Å": {"Se": [2.53, 2.55, 2.56]}, "by_charge": {"+1": {"is_settled": false, "nearest_atoms_Å": {"Se": [2.98, 3.01, 3.14, 3.15, 3.26, 3.37], "Ge": [3.17, 3.18]}, "guest_off_its_site_Å": 0.64, "largest_move_of_a_host_atom_Å": 0.22, "the_cell's_moment_μB": 1, "moment_on_the_guest_μB": 1.01, "highest_filled_orbital": {"eV": -0.21, "percent_on_the_guest": 1}, "lowest_empty_orbital": {"eV": 1.74, "percent_on_the_guest": 2}}}}, "DD-RSH-CAM": {"moments_and_shares": "Hirshfeld's and Voronoi's, in our DFT code", "nearest_atoms_of_the_replaced_atom_Å": {"Se": [2.54, 2.56, 2.56]}, "by_charge": {"+1": {"is_settled": false, "nearest_atoms_Å": {"Se": [2.99, 3.02, 3.14, 3.15, 3.25, 3.37], "Ge": [3.18, 3.18]}, "guest_off_its_site_Å": 0.63, "largest_move_of_a_host_atom_Å": 0.22, "the_cell's_moment_μB": 1, "moment_on_the_guest_μB": 1.02, "highest_filled_orbital": {"eV": -0.19, "percent_on_the_guest": 1}, "lowest_empty_orbital": {"eV": 1.68, "percent_on_the_guest": 2}}}}}, "structure": {"host": {"relaxed_in": "r²SCAN+rVV10", "relaxed_by": "our DFT code", "cell": {"a": 10.967, "b": 3.797, "c": 4.549}, "sites": [["Ge", "4c", 0.1245, 0.25, 0.1161], ["Se", "4c", 0.3517, 0.25, 0.9891]], "starting_structure": "a measured one from the Crystallography Open Database"}, "defect_in_r²SCAN+rVV10": {"supercell_vectors_Å": [[0.0, -3.797, -9.098], [0.0, -11.391, 0.0], [-10.967, 0.0, -4.549]], "the_16_nearest_atoms_from_the_guest_by_charge_Å": {"+1": [["Se", 2.96, 0.0, -0.14], ["Se", 0.74, 1.99, 2.1], ["Se", 0.69, -1.96, 2.19], ["Se", 0.85, -1.86, -2.38], ["Ge", -2.37, 1.98, -0.58], ["Se", 0.76, 1.91, -2.39], ["Ge", -2.34, -2.04, -0.58], ["Se", -2.41, -0.03, 2.15], ["Se", -2.5, -0.04, -2.23], ["Ge", 0.48, -3.83, 0.49], ["Ge", 0.53, 3.86, 0.43], ["Ge", 0.47, 0.02, -4.11], ["Ge", 3.29, 1.9, -1.79], ["Ge", 3.36, -1.87, -1.77], ["Ge", 3.19, -1.85, 2.72], ["Ge", 3.17, 1.96, 2.71]]}}}, "notes": {"on all the methods": ["Charges from +2 to 0 were calculated, in a supercell of 48 atoms whose images lie 9.9 Å apart. There, at one mean-value k-point, away from Γ, VASP relaxed 32 defect structures with PBEsol, and then, with r²SCAN+rVV10, the best at each charge that the defect held. A relaxation stops, often at its first step in the second functional, once it is predicted to gain under 4 meV more in the first or 8 meV in the second (16 after its first step), and that gain is counted. One that runs out of steps may have up to 50 meV left. The size correction (after Kumagai and Oba) uses a static permittivity of 17 to 22 by axis. Of the structures in PBEsol, 20 began from random distortions, at charges of +2, +1 and 0. Where PBEsol left other forms near the best there, the lowest few were relaxed in r²SCAN+rVV10 too. That stage found no clearly lower state that is counted. Since the first supercell's size can decide between close structures, two more of them, at charges of +2 and 0, were relaxed in r²SCAN+rVV10 in a larger one too. No clearly lower state came of that.", "Only the nearest neighbours are listed, so longer bonds may be left out.", "Every value leaves out spin–orbit coupling, which in r²SCAN+rVV10 narrows the host's gap by 0.02 eV (2%).", "The host was relaxed with its symmetry kept. On a coarser k-mesh that both codes took, VASP's gap with the supercell's PAW files differs from our DFT code's in HSE06 by −0.004 eV (−0.3%), and in DD-RSH-CAM by +0.037 eV (+2.8%).", "DD-RSH-CAM's share of exact exchange comes from the electronic permittivity in r²SCAN, and wasn't made self-consistent. Fitted to the screening in the random-phase approximation on r²SCAN's bands, its inverse range is 1.23 Å⁻¹.", "The search can still miss a lower structure. In 91 settled defects of a random sample, twelve further random starting structures at each charge that they held lowered the least energy at some Fermi level by over 0.1 eV in 11, in r²SCAN's first supercell. The median of those falls was 0.4 eV (17% of the gap), and the largest 1.9 eV. Counting unstable charges too, 27 of 424 states fell by over 0.1 eV. This record's values include no such further random structures.", "To scale any error here, 0.1 eV is 7.4% of this crystal's gap in HSE06. The tests and other runs of ours that the methods' notes cite mostly used earlier builds of the programs."], "on r²SCAN+rVV10": ["Aligned by the mean electrostatic potential, HSE06's valence-band top lies 0.15 eV below r²SCAN+rVV10's, and its conduction-band bottom 0.19 eV above r²SCAN+rVV10's, whose gap is 1.02 eV with the supercell's settings. Unless it is said below, a deep level stays put while those edges move, so its depth changes by that edge's shift.", "With r²SCAN+rVV10, VASP also relaxed the states that are stable or nearly so in a larger supercell, of 96 atoms whose images lie 14.2 Å apart, and corrected them likewise. That changed their energies by +0.21 eV at +2, +0.16 eV at +1 and +0.11 eV at 0. In that cell they and the perfect crystal were last relaxed with four k-points in place of one, which by itself changed their energies by up to 0.04 eV, except that a state with a trapped or a widely spread carrier kept one, and takes that change from a state without it. The results include those changes, while the structures are the first cell's. Any other charge takes the change of the nearest one that was repeated. Counting from the valence-band top, the first cell alone gave (+1/0) not settled. A still larger cell might move the formation energy by up to as much again, either way.", "The level (+1/0) isn't given: a further electron may well be held like the one before it, but this method can't show how deeply. It isn't known whether the defect can turn negative.", "Where Ce has a partly filled d or f shell, its levels are less sure, since r²SCAN misplaces such a shell. Spin–orbit coupling is left out, though it is strong in the f shell of Ce.", "These further numbers aren't settled. By r²SCAN+rVV10's own states, at +2, +1 and 0, (+1/0) lies 0.11 eV inside the conduction band. A carrier in a wide orbital is counted from its band edge there, and moves with it from r²SCAN to HSE06. The energy of so spread an electron depends on the cell. At its one k-point, the perfect crystal's lowest empty level lies 0.36 eV above the conduction-band bottom.", "These numbers aren't settled, and are only for information. A bound isn't a run's energy, but that of the next charge with a weakly bound carrier added.", "The supercell's shape and volume were held, and the strain around this Ce reaches its images, so the formation energies may be too high or too low.", "The formation energies count from the elements at 0 K, and not from a real growth, since a compound that limits that is held out so that predictions can be checked on it. So they don't tell how readily the defect forms, and may be below zero."], "on HSE06": ["Our DFT code then relaxed the perfect cell and three of the defect's structures in HSE06, on the same lattice but without dispersion forces. The perfect cell's atoms moved by up to 0.01 Å, which gained 0.01 eV, and the defect's structures were given the same moves beforehand. The valence-band top and the gap of 1.37 eV are HSE06's by our DFT code for the crystal's own cell, whose atoms were relaxed likewise, but on a k-mesh and with its symmetry kept. That widened the gap by 0.01 eV.", "At each structure's end our DFT code searched for a lower electronic state, with the net spin free. The atoms were held in that search, so it can miss a state that is lower only once they have moved. At a charge of +2 it found a state 0.43 eV lower, with a net moment of 0.0 μB, which isn't counted, since a carrier is in a band or a wide orbital there, which gains too much by exchange with itself in so small a cell.", "With r²SCAN+rVV10, VASP also relaxed the states that are stable or nearly so in a larger supercell, of 96 atoms whose images lie 14.2 Å apart, and corrected them likewise. That changed their energies by +0.21 eV at +2, +0.16 eV at +1 and +0.11 eV at 0. In that cell they and the perfect crystal were last relaxed with four k-points in place of one, which by itself changed their energies by up to 0.04 eV, except that a state with a trapped or a widely spread carrier kept one, and takes that change from a state without it. HSE06 wasn't run in that cell, and its energies at those charges are given the same changes. Any other charge takes the change of the nearest one that was repeated.", "As the Fermi level rises through the gap, the defect's charge goes from +1 to 0. (+1/0) isn't settled: at a charge of 0, a further electron may well be held like the one before it, but this method can't show by how much. It isn't known whether the defect can turn negative.", "Counting from the valence-band top, the study from r²SCAN+rVV10's energies, in HSE06's gap of 1.36 eV on r²SCAN's structure, has (+1/0) not settled.", "In HSE06 some of the charge is in a band at a charge of 0, so that state is left out.", "The defect's own relaxation in HSE06 gained 0.05 eV at +2 and 0.02 eV at +1.", "Where Ce has a partly filled d or f shell, its levels are less sure, since its starting structures and spins come from semilocal functionals, and a hybrid too can misplace such a shell. Spin–orbit coupling is left out, though it is strong in the f shell of Ce.", "These further numbers aren't settled. A state at a charge of 0 isn't counted, since some of the charge is in a band. If it is counted, then by HSE06's own states, at +2, +1 and 0, (+1/0) lies 0.09 eV inside the conduction band. The energy of so spread an electron depends on the cell. At its one k-point, the perfect crystal's lowest empty level lies 0.37 eV above the conduction-band bottom, and the electron gains up to 0.12 eV by exchange with itself."], "on DD-RSH-CAM": ["Our DFT code then relaxed the perfect cell and three of the defect's structures in DD-RSH-CAM, on the same lattice but without dispersion forces. The perfect cell's atoms moved by up to 0.01 Å, which gained 0.00 eV, and the defect's structures were given the same moves beforehand. The valence-band top and the gap of 1.31 eV are DD-RSH-CAM's by our DFT code for the crystal's own cell, whose atoms were relaxed likewise, but on a k-mesh and with its symmetry kept. That hardly changed the gap. DD-RSH-CAM's share of exact exchange falls from 100% at short range to 8% at long range, which is the inverse of the crystal's electronic permittivity, and is half way between at 0.4 Å.", "At each structure's end our DFT code searched for a lower electronic state, with the net spin free. The atoms were held in that search, so it can miss a state that is lower only once they have moved. At a charge of +2 it found a state 0.68 eV lower, with a net moment of 2.0 μB, which isn't counted, since a carrier is in a band or a wide orbital there, which gains too much by exchange with itself in so small a cell.", "With r²SCAN+rVV10, VASP also relaxed the states that are stable or nearly so in a larger supercell, of 96 atoms whose images lie 14.2 Å apart, and corrected them likewise. That changed their energies by +0.21 eV at +2, +0.16 eV at +1 and +0.11 eV at 0. In that cell they and the perfect crystal were last relaxed with four k-points in place of one, which by itself changed their energies by up to 0.04 eV, except that a state with a trapped or a widely spread carrier kept one, and takes that change from a state without it. DD-RSH-CAM wasn't run in that cell, and its energies at those charges are given the same changes. Any other charge takes the change of the nearest one that was repeated.", "As the Fermi level rises through the gap, the defect's charge goes from +1 to 0. (+1/0) isn't settled: at a charge of 0, a further electron may well be held like the one before it, but this method can't show by how much. It isn't known whether the defect can turn negative.", "Counting from the valence-band top, the study from r²SCAN+rVV10's energies, in HSE06's gap of 1.4 eV, has (+1/0) not settled.", "In DD-RSH-CAM some of the charge is in a band at a charge of 0, so that state is left out.", "The defect's own relaxation in DD-RSH-CAM gained 0.10 eV at +2 and 0.02 eV at +1.", "Where Ce has a partly filled d or f shell, its levels are less sure, since its starting structures and spins come from semilocal functionals, and a hybrid too can misplace such a shell. Spin–orbit coupling is left out, though it is strong in the f shell of Ce.", "These further numbers aren't settled. A state at a charge of 0 isn't counted, since some of the charge is in a band. If it is counted, then by DD-RSH-CAM's own states, at +2, +1 and 0, (+1/0) lies 0.05 eV inside the conduction band. The energy of so spread an electron depends on the cell. At its one k-point, the perfect crystal's lowest empty level lies 0.37 eV above the conduction-band bottom, and the electron gains up to 0.14 eV by exchange with itself."]}, "run_times": ["HSE06 single point, with a search for lower states, in our DFT code (48 atoms): 141 s on 8 vCPUs (AMD EPYC).", "HSE06 relaxation, with a search for lower states, in our DFT code, 4 runs (48 atoms): 84 to 1,097 s each on 8 vCPUs (AMD EPYC).", "HSE06 band edges of the host in our DFT code (8 atoms): 8 s on 16 vCPUs (AMD EPYC).", "HSE06 relaxation of the host's own cell in our DFT code (8 atoms): 38 s on 8 vCPUs (Intel Xeon).", "HSE06 band edges of the host in our DFT code (8 atoms): 20 s on 8 vCPUs (AMD EPYC).", "DD-RSH-CAM single point, with a search for lower states, in our DFT code (48 atoms): 209 s on 8 vCPUs (AMD EPYC).", "DD-RSH-CAM relaxation, with a search for lower states, in our DFT code, 4 runs (48 atoms): 121 to 3,261 s each on 8 vCPUs (AMD EPYC, Intel Xeon).", "DD-RSH-CAM band edges of the host in our DFT code (8 atoms): 10 s on 16 vCPUs (AMD EPYC).", "DD-RSH-CAM relaxation of the host's own cell in our DFT code (8 atoms): 96 s on 8 vCPUs (Intel Xeon).", "DD-RSH-CAM band edges of the host in our DFT code (8 atoms): 53 s on 8 vCPUs (Intel Xeon).", "HSE06 single point of a reference in our DFT code, 2 runs (1 to 2 atoms): 15 to 16 s each on 8 vCPUs (AMD EPYC).", "r²SCAN+rVV10 single point, with a search for lower states, in our DFT code, 2 runs (48 atoms): 36 to 260 s each on 8 vCPUs (AMD EPYC).", "r²SCAN+rVV10 single point of a reference in our DFT code, 2 runs (1 to 2 atoms): 3 to 4 s each on 8 vCPUs (AMD EPYC)."]}